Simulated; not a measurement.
{"formula": "WMoNi14", "space_group": "P4/mmm", "property": "electric field gradients and quadrupole couplings", "method": {"name": "r²SCAN", "program": "our DFT code", "known_error": "In our tests on 74 crystals, none a known magnet or with a U, 83 quadrupole couplings lay typically 10% from the measured ones, but small ones can be far off, and in four salts with nearly degenerate d orbitals Fe's Mössbauer splittings were mostly 1.6 to 3 times too large."}, "notes": ["The gradients are for atoms at rest. Vzz is the tensor's principal value of largest size. A coupling is the size of eQVzz/h, for the isotope's tabulated quadrupole moment Q (Stone, IAEA, INDC(NDS)-0833, 2021). A site's number counts its element's sites in the structure's order.", "Spin–orbit coupling is left out, which can move the gradients at and beside W. In our tests it moved some heavy elements' by next to nothing, and Bi's in Bi₂Se₃ by over half.", "We haven't compared a gradient at W with measurement, so the known error doesn't cover it.", "The gradients are those of the magnetic state, whose order, uneven filling of the orbitals or slight distortion can give a site a gradient or an asymmetry that the structure's symmetry forbids. Where it makes a site's atoms differ, the largest is given. An NQR line leaves out the hyperfine field of that order, which would split it.", "The remaining notes are on the crystal's structure and ground state.", "r²SCAN can give a metal moments that are too large, or that the real one lacks, and can choose the wrong order."], "caution": "Some of these results are doubtful; see the notes after them.", "structure": {"cell": {"a": 5.039, "c": 6.96}, "sites": [["W", "1a", 0, 0, 0], ["Mo", "1c", 0.5, 0.5, 0], ["Ni", "1b", 0, 0, 0.5], ["Ni", "1d", 0.5, 0.5, 0.5], ["Ni", "2e", 0, 0.5, 0.5], ["Ni", "2f", 0, 0.5, 0], ["Ni", "8r", 0.2499, 0.2499, 0.2532]], "relaxed_in": "r²SCAN", "starting_structure": "a calculated one from the Alexandria database"}, "values": {"sites": {"W": {"Vzz_1e21_V_per_m2": -0.02}, "Mo": {"Vzz_1e21_V_per_m2": 1.1, "asymmetry": 0.0, "Vzz_axis": "along c", "isotope": "95Mo", "quadrupole_coupling_size_MHz": 0.584, "highest_NQR_line_MHz": 0.175}, "Ni1": {"Vzz_1e21_V_per_m2": -5.51, "asymmetry": 0.0, "isotope": "61Ni", "quadrupole_coupling_size_MHz": 21.6, "highest_NQR_line_MHz": 10.8}, "Ni2": {"Vzz_1e21_V_per_m2": -5.87, "asymmetry": 0.0, "isotope": "61Ni", "quadrupole_coupling_size_MHz": 23.0, "highest_NQR_line_MHz": 11.5}, "Ni3": {"Vzz_1e21_V_per_m2": 0.34, "asymmetry": 0.35, "isotope": "61Ni", "quadrupole_coupling_size_MHz": 1.34, "highest_NQR_line_MHz": 0.685}, "Ni4": {"Vzz_1e21_V_per_m2": -3.38, "asymmetry": 0.0, "isotope": "61Ni", "quadrupole_coupling_size_MHz": 13.2, "highest_NQR_line_MHz": 6.62}, "Ni5": {"Vzz_1e21_V_per_m2": -1.37, "asymmetry": 0.95, "isotope": "61Ni", "quadrupole_coupling_size_MHz": 5.38, "highest_NQR_line_MHz": 3.07}}}, "ground_state": {"method": "r²SCAN", "program": "our DFT code", "energy_above_hull_meV_per_atom": 43, "magnetic_order": "ferromagnetic", "kind_of_order_is_decided_in_this_method": false}, "notes_on_the_results": {"notes": ["By Löwdin's projections, Mo's d orbitals hold 5.42 electrons, and dxy + dx²−y² − (dxz + dyz)/2 − dz² is +0.05, with z along the axis of Vzz. These counts move charge from anions to cations, so they compare only between sites with like neighbours, and to about 0.03 electron. A positive imbalance makes Vzz more positive, but uneven p orbitals, which aren't counted, often outweigh it.", "The gradient at Ni1, Ni2, Ni3, Ni4 and Ni5 is less sure than the known error says. In our repeats of gradients over 0.3 × 10²¹ V/m² that passed our other checks, our DFT code's and VASP's sizes differed by over a quarter at 17 of 48 sites of Ni and 12 of 44 of Ir, against 4% of all others.", "At W, Ni1, Ni2, Ni3, Ni4 and Ni5, a coarser mesh of k-points may change the gradient by up to a quarter, or by 0.04 × 10²¹ V/m² where it is small.", "At W the asymmetry comes out as 0.00. Only Vzz is given as a value, and it shows only that the gradient is near zero, since in a metal so small a one may be mostly the k-mesh's noise.", "Where the asymmetry is near 1, Vzz's sign and axis say little.", "The remaining notes are on the crystal's structure and ground state.", "The magnetic order is undecided, since the lowest states are too close to rank with confidence."]}, "run_times": {"this_property": ["Our DFT code, r²SCAN single point with electric field gradients, 2 runs (16 atoms, spin-polarised): 73 s (490 k-points) and 2.3 min (1,134 k-points) on 16 vCPUs (Intel Xeon).", "Our DFT code, r²SCAN single point (16 atoms, 1,200 k-points, spin-polarised): 3.5 min on 16 vCPUs (Intel Xeon).", "Together these used 1.9 vCPU-hours."]}}